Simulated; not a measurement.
{"material": "amorphous Ti₆₁Hf₃₂Al₇ oxide", "family": "amorphous high-κ oxides", "design": {"base": "Ti", "second": "Al", "second_percent": 7, "third": "Hf", "third_percent": 32, "fourth": null, "fourth_percent": 0, "nitrogen": 0}, "nominal_atomic_percent": {"Al": 2.36, "Hf": 10.79, "O": 66.27, "Ti": 20.57}, "method": "One cell of this glass, which learned potentials quenched from the melt and DFT then relaxed. One cell's values scatter about the glass's. Springs kept the hot anions from pairing. So fast a quench leaves more disorder than a real glass has, and the composition may really crystallise or unmix. VASP then calculated the cells in r²SCAN+rVV10 at one k-point, without spin. A cell counts as relaxed if no force is over 0.15 eV/Å. A learned potential proposes how the ions follow a strain or a field, and directions in which it slides are pinned. That can leave one cell's modulus a fifth too high. The moduli are Voigt's averages, an upper bound. Neighbours are counted within 1.32 times the cation's usual distance to its three nearest anions, and their means are over the cations. The mean bond length averages each kind of bond's median. The formation energy is from the elements' crystals and molecules, whose runs had their own cutoff and k-meshes, with no correction. The electrons' responses are plain r²SCAN's. The spectrum is of independent electrons on a finer mesh, with the empty bands raised by HSE06's shift. Tauc's line is fitted where α is 30,000 to 200,000 per cm, and no gap is given where it ends well below the cells' lowest transitions. The index is at 633 nm, from ε∞ in a finite field, with that spectrum's dispersion.", "check_against_measurements": {"summary": "Against measurements on dense films and bulk glasses of oxides and oxynitrides, this method's mean error, and its root-mean-square error in a change, were: density 1% low and 5% (45 cases); Young's modulus 18% low and 21% (29 cases); index 1% high and 3% (34 cases); dielectric constant κ 3% low and 37% (76 cases); Tauc gap 13% low and 23% (31 cases, and 1 with no value). Over amorphous materials of all sorts, they were 1% high and 2% for 50 bond lengths, and 1% high and 13% for 53 coordination numbers. No formation energy or thermal conductivity was compared.", "properties": {"density": {"bar": "met", "least_change_taken_as_resolved": "12%"}, "Young's modulus": {"bar": "missed, with an error in a change of 21% (23% among films), against a bar of 11% and 64% for predicting no change", "least_change_taken_as_resolved": "26%"}, "refractive index": {"bar": "missed, with an error in a change of 4.1% among films, against a bar of 3.5% and 19% for predicting no change", "least_change_taken_as_resolved": "7%"}, "dielectric constant κ": {"bar": "missed, with an error in a change of 37% (45% among films), against a bar of 15% and 90% for predicting no change", "least_change_taken_as_resolved": "57%"}, "Tauc gap": {"bar": "missed, with an error in a change of 23%, against a bar of 9% and 39% for predicting no change", "least_change_taken_as_resolved": "26%"}, "mean bond length": {"bar": "missed, with an error in a change of 2.7% among films, against a bar of 2% and 22% for predicting no change", "least_change_taken_as_resolved": "4%"}, "mean coordination number": {"bar": "missed, with an error in a change of 13% (15% among films), against a bar of 10% and 69% for predicting no change", "least_change_taken_as_resolved": "17%"}}}, "atoms_in_the_cell": {"Al": 2, "Hf": 11, "O": 65, "Ti": 20}, "density_g_per_cm3": 5.985, "youngs_modulus_gpa": 134.261, "mean_coordination": 6.0, "mean_bond_length_angstrom": 2.001, "formation_energy_ev_per_atom": -3.438, "static_dielectric_constant": 24.866, "refractive_index": 2.301, "tauc_gap_ev": 4.141, "bulk_modulus_gpa": 122.679, "shear_modulus_gpa": 50.949, "electronic_dielectric_constant": 5.031, "hse06_gap_between_levels_at_gamma_ev": 4.27, "failures": [], "structure_from_the_learned_potential": {"cubic_cell_side_angstrom": 10.365, "positions_angstrom": {"Al": [[1.504, 8.031, 9.913], [0.117, 0.324, 6.323]], "Hf": [[2.275, 5.511, 4.67], [8.81, 9.593, 9.102], [7.005, 4.481, 8.453], [9.803, 2.575, 8.524], [6.853, 7.608, 6.395], [9.337, 1.535, 1.104], [8.057, 3.77, 3.002], [5.661, 10.322, 4.366], [7.547, 1.991, 6.268], [3.242, 8.718, 6.694], [6.235, 1.97, 0.078]], "O": [[4.982, 7.689, 7.318], [5.868, 0.814, 6.205], [4.479, 4.824, 2.176], [9.123, 5.498, 3.617], [7.531, 2.477, 1.531], [5.877, 3.215, 6.917], [1.474, 8.125, 1.392], [4.12, 4.411, 4.792], [9.877, 6.182, 1.002], [9.843, 3.321, 0.144], [2.219, 4.079, 0.393], [8.631, 5.327, 9.388], [3.684, 5.484, 8.738], [3.082, 8.312, 9.067], [5.632, 0.926, 8.786], [9.767, 0.238, 2.612], [4.593, 1.338, 3.414], [6.961, 8.623, 4.656], [7.681, 2.581, 9.024], [3.354, 2.259, 8.946], [2.311, 2.951, 3.772], [8.96, 0.868, 7.26], [2.834, 0.086, 0.32], [9.064, 8.055, 2.949], [5.287, 0.314, 0.778], [3.558, 6.798, 3.821], [0.468, 1.435, 4.971], [8.758, 3.748, 7.17], [0.459, 4.255, 5.147], [9.78, 2.783, 2.82], [6.051, 3.385, 3.709], [5.499, 8.644, 9.856], [8.067, 8.238, 0.148], [4.143, 2.625, 1.192], [0.94, 1.771, 7.301], [9.998, 0.899, 9.652], [7.882, 3.78, 5.057], [0.771, 4.161, 8.559], [3.684, 10.361, 7.759], [3.348, 1.862, 5.998], [6.671, 5.587, 6.75], [4.307, 8.712, 2.264], [7.785, 0.994, 4.577], [1.226, 9.263, 6.604], [0.045, 6.155, 6.966], [7.881, 8.619, 7.643], [8.635, 6.883, 5.485], [6.509, 7.517, 2.031], [6.359, 6.251, 9.459], [5.579, 3.852, 9.87], [1.456, 5.497, 2.747], [9.566, 9.404, 5.335], [6.159, 6.111, 4.249], [2.066, 0.1, 3.231], [1.161, 1.739, 1.304], [2.393, 4.295, 6.553], [4.122, 6.544, 0.624], [0.845, 7.208, 4.437], [7.755, 0.293, 0.228], [6.965, 10.038, 2.677], [1.338, 6.338, 9.493], [0.139, 8.718, 9.148], [7.508, 5.35, 1.821], [4.185, 9.253, 5.119], [2.384, 6.822, 6.444]], "Ti": [[4.243, 3.058, 3.206], [4.346, 10.021, 9.533], [6.566, 9.262, 1.086], [0.478, 4.847, 10.323], [2.654, 2.11, 0.238], [8.626, 9.809, 3.766], [9.339, 5.015, 5.731], [5.865, 4.529, 5.242], [0.347, 6.829, 2.529], [7.934, 6.387, 0.325], [1.748, 2.66, 5.889], [0.12, 7.762, 5.972], [4.496, 1.714, 7.402], [7.763, 6.849, 3.462], [1.02, 1.701, 3.203], [1.922, 5.548, 7.835], [4.034, 4.665, 0.357], [4.685, 7.041, 9.114], [2.712, 9.466, 1.951], [4.734, 6.766, 2.507]]}}, "structure_relaxed_by_dft": {"cubic_cell_side_angstrom": 10.366, "positions_angstrom": {"Al": [[1.501, 8.035, 9.908], [0.125, 0.323, 6.329]], "Hf": [[2.274, 5.502, 4.666], [8.804, 9.597, 9.086], [7.021, 4.483, 8.458], [9.806, 2.573, 8.538], [6.845, 7.604, 6.371], [9.332, 1.523, 1.109], [8.05, 3.755, 3.007], [5.651, 10.314, 4.332], [7.552, 1.987, 6.274], [3.249, 8.694, 6.68], [6.234, 1.979, 0.072]], "O": [[4.987, 7.671, 7.321], [5.87, 0.82, 6.173], [4.489, 4.839, 2.164], [9.094, 5.482, 3.654], [7.531, 2.48, 1.528], [5.887, 3.215, 6.924], [1.482, 8.121, 1.385], [4.129, 4.432, 4.795], [9.868, 6.19, 1.014], [9.854, 3.315, 0.159], [2.226, 4.075, 0.388], [8.635, 5.324, 9.407], [3.679, 5.488, 8.749], [3.075, 8.318, 9.056], [5.656, 0.925, 8.775], [9.766, 0.227, 2.608], [4.591, 1.366, 3.427], [6.981, 8.641, 4.643], [7.694, 2.584, 9.031], [3.368, 2.186, 8.979], [2.312, 2.973, 3.785], [8.965, 0.857, 7.263], [2.834, 0.063, 0.34], [9.055, 8.04, 2.961], [5.284, 0.326, 0.77], [3.528, 6.787, 3.78], [0.485, 1.422, 4.973], [8.76, 3.742, 7.18], [0.443, 4.251, 5.165], [9.783, 2.775, 2.831], [6.049, 3.424, 3.701], [5.484, 8.652, 9.856], [8.057, 8.245, 0.138], [4.145, 2.627, 1.198], [0.937, 1.764, 7.305], [9.992, 0.891, 9.658], [7.879, 3.757, 5.067], [0.765, 4.161, 8.574], [3.743, 10.333, 7.723], [3.354, 1.876, 6.013], [6.706, 5.582, 6.756], [4.337, 8.751, 2.285], [7.798, 1.002, 4.57], [1.236, 9.259, 6.592], [0.077, 6.156, 6.969], [7.849, 8.62, 7.639], [8.654, 6.898, 5.514], [6.505, 7.505, 2.009], [6.356, 6.247, 9.467], [5.574, 3.855, 9.863], [1.428, 5.491, 2.744], [9.564, 9.41, 5.343], [6.17, 6.152, 4.308], [2.068, 0.112, 3.235], [1.155, 1.73, 1.313], [2.378, 4.294, 6.553], [4.102, 6.565, 0.623], [0.845, 7.208, 4.441], [7.742, 0.296, 0.215], [6.968, 10.044, 2.664], [1.334, 6.339, 9.5], [0.131, 8.71, 9.128], [7.513, 5.358, 1.844], [4.204, 9.231, 5.107], [2.429, 6.797, 6.433]], "Ti": [[4.24, 3.086, 3.197], [4.332, 10.033, 9.524], [6.562, 9.281, 1.066], [0.469, 4.85, 10.336], [2.652, 2.099, 0.257], [8.619, 9.818, 3.776], [9.321, 5.014, 5.734], [5.878, 4.531, 5.253], [0.347, 6.847, 2.527], [7.92, 6.397, 0.332], [1.749, 2.658, 5.901], [0.107, 7.771, 5.97], [4.533, 1.697, 7.383], [7.742, 6.845, 3.445], [1.015, 1.722, 3.209], [1.895, 5.551, 7.828], [4.027, 4.672, 0.341], [4.687, 7.045, 9.103], [2.714, 9.465, 1.97], [4.715, 6.788, 2.47]]}}, "run_times": ["melt and quench on the learned potential PET-MAD-S 1.6 (with VASP's single points, to correct its pressure), 6 runs (98 to 101 atoms): 4,469 to 8,261 s each on 4 vCPUs (AMD EPYC, Intel Xeon).", "r²SCAN+rVV10 relaxation in VASP, 6 runs (98 to 101 atoms): 363 to 2,299 s each on 16 vCPUs (AMD EPYC, Intel Xeon).", "r²SCAN response to a field in VASP, 4 runs (98 to 101 atoms): 1,411 to 3,156 s each on 16 vCPUs (AMD EPYC, Intel Xeon).", "r²SCAN+rVV10 force constants in VASP, 4 runs (98 to 101 atoms): 715 to 902 s each on 16 vCPUs (AMD EPYC).", "r²SCAN+rVV10 elastic constants in VASP, 6 runs (98 to 101 atoms): 1,383 to 4,381 s each on 16 vCPUs (AMD EPYC, Intel Xeon).", "HSE06 levels in VASP, 4 runs (98 to 101 atoms): 243 to 471 s each on 16 vCPUs (AMD EPYC, Intel Xeon).", "r²SCAN optical spectrum in VASP, 4 runs (98 to 101 atoms): 750 to 1,093 s each on 16 vCPUs (AMD EPYC)."]}